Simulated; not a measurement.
{"formula": "Rh2MnSn", "space_group": "Fm-3m", "property": "relaxed structure and ground state", "method": {"name": "SCAN", "program": "VASP 6.6.1", "in_general": "The crystal is relaxed with density functional theory in VASP, a plane-wave PAW code, using SCAN, a meta-GGA functional, with spin. DFT starts from a learned potential's guess (PET-MAD or PET-OMat) where that lies near the starting structure, and from the starting structure too where the guess goes far. A few collinear magnetic orders are tried wherever a moment survives, and the relaxation keeps the starting symmetry unless such an order lowers it. All this is at 0 K, for perfectly ordered crystals, without zero-point energy, spin–orbit coupling, a Hubbard U or long-range dispersion forces. VASP gives the energies, forces and stresses, and our own optimiser moves the atoms and the cell, with the stress corrected for the finite cutoff."}, "structure": {"cell": {"a": 6.235}, "sites": [["Rh", "8c", 0.25, 0.25, 0.25], ["Mn", "4a", 0, 0, 0], ["Sn", "4b", 0.5, 0.5, 0.5]], "relaxed_in": "SCAN", "starting_structure": "a measured one from the Crystallography Open Database", "before_relaxation": {"space_group": "Fm-3m", "cell": {"a": 6.242}, "sites": [["Rh", "8c", 0.25, 0.25, 0.25], ["Mn", "4a", 0, 0, 0], ["Sn", "4b", 0.5, 0.5, 0.5]]}}, "values": {"volume_Å3_per_atom": 15.15, "density_g_per_cm3": 10.4, "formation_energy_eV_per_atom": -0.57, "band_gap_eV": 0.0, "magnetic_order": "ferromagnetic", "net_spin_moment_μB_per_formula_unit": 5.03, "largest_atomic_spin_moment_μB": 4.0}, "measured": ["Measured at an unlisted temperature: a = 6.242 Å (Suits, Solid State Communications 18, 423, 1976; COD 1539535). The relaxed volume is 0.3% smaller."], "notes_on_the_results": {"notes": ["Relaxed Rh₂MnSn: space group Fm-3m, 4 atoms in the primitive cell, 15.15 Å³ per atom, 10.40 g/cm³", "Neighbours: Rh has 4 Mn at 2.70 Å, 4 Sn at 2.70 Å and 6 Rh at 3.12 Å. Mn has 8 Rh at 2.70 Å and 6 Sn at 3.12 Å. Sn has 8 Rh at 2.70 Å and 6 Mn at 3.12 Å.", "Formation energy: −0.570 eV per atom, from fcc Rh (space group Fm-3m), antiferromagnetic δ-Mn (space group Im-3m, not its usual form) and grey Sn (space group Fd-3m).", "Magnetism: ferromagnetic, with a net moment of 5.03 μB per formula unit (μ₀M = 0.968 T). The moments within atomic spheres, whose radii are about 0.4 of each atom's shortest bond and so grow with it, are Rh 0.52, Mn 4.00 μB.", "This is the lowest state found from six collinear starts. On the structure relaxed from parallel spins, rougher runs with fewer k-points give the states these energies in meV per Mn, by the share of Mn–Mn pairs that are opposed: parallel, 0; 1/4 at 4.41 Å and half at 6.23 Å, +99; 2/3 at 4.41 Å and none at 6.23 Å, +125; half at 4.41 Å and all at 6.23 Å, +129. One opposed order ends in a cell of another shape, which differs from this one by a strain of up to 8%, and lies 59 meV per Mn above this state. That isn't a coupling of the spins, so the list's differences are counted instead. An order that turns over less often, as with two layers up and two down, or unevenly, as with one spin in four, lies closer to parallel spins, at +99 meV per Mn in the rougher runs, but isn't counted as the best other state. The list leaves out further states, from +130 up.", "Band gap (SCAN): none, so it is a metal. The density of states at the Fermi level, averaged over about 0.1 eV, is 0.27 per eV per atom. Its spin polarisation is 75%, in favour of the majority spin."]}, "run_times": {"this_calculation": ["VASP, SCAN single point, 7 runs (spin-polarised, light settings): from 74 s (4 atoms, 4×4×4 k-mesh) to 11 min (8 atoms, 256 k-points) on 4 vCPUs (Intel Xeon), summing to 30 min.", "VASP, SCAN single point, 3 runs (spin-polarised): from 12 min to 22 min (both of those: 16 atoms, 128 k-points, light settings) on 16 vCPUs, summing to 47 min.", "The learned potential PET-OMat, finite-difference Hessian to precondition DFT's relaxation, 4 runs: from 6 s (8 atoms) to 11 s (4 atoms) on 4 vCPUs, summing to 35 s.", "VASP, SCAN relaxation, 4 runs (spin-polarised): from 5.4 min (4 atoms, 7×7×7 k-mesh, 3 steps) to 37 min (8 atoms, 150 k-points, 6 steps) on 16 vCPUs (AMD EPYC), summing to 81 min.", "VASP, SCAN single point with band energies (4 atoms, 12×12×12 k-mesh, bands at 72 k-points, spin-polarised): 7.8 min on 16 vCPUs (AMD EPYC).", "Together these used 38 vCPU-hours."]}}